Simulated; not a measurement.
{"formula": "C14H18O12S2Zn", "space_group": "P-1", "property": "electronic permittivity and Born charges", "method": {"name": "HSE06 perturbation theory, with the ions held, on the structure from r²SCAN+rVV10", "program": "dft", "known_error": "In our tests of HSE06 on 19 crystals without moments, the electronic permittivity was typically 2% from the measured one, and at worst 35% too low, but no tested crystal was molecular or hydrogen-bonded."}, "notes": ["The indices and the reflectance, at normal incidence, hold well below the gap and above the vibrations, and the polarisability is by Clausius and Mossotti's relation. A single permittivity is a mean over directions, and the single index and the reflectance follow from the mean electronic permittivity. The principal indices are listed lowest first, and the birefringence is their spread.", "Tensors have x along a and y in the plane of a and b, and a Born tensor is that of the atom at its site's listed position, with a row for each direction of the field. An element's sites are numbered in the structure's order.", "The structure's stability wasn't tested in HSE06.", "The remaining notes are on the crystal's structure and ground state.", "The gap in r²SCAN+rVV10 is typically 20 to 30% too narrow, by our tests."], "structure": {"cell": {"a": 5.356, "b": 6.85, "c": 11.995, "alpha": 90.8, "beta": 95.89, "gamma": 101.68}, "sites": [["Zn", "1a", 0, 0, 0], ["H", "2i", 0.0357, 0.6597, 0.9028], ["H", "2i", 0.0954, 0.0227, 0.676], ["H", "2i", 0.0988, 0.6086, 0.4556], ["H", "2i", 0.1062, 0.7087, 0.2578], ["H", "2i", 0.1036, 0.133, 0.478], ["H", "2i", 0.1682, 0.2636, 0.18], ["H", "2i", 0.3015, 0.3962, 0.8868], ["H", "2i", 0.3098, 0.5836, 0.7393], ["H", "2i", 0.4776, 0.6091, 0.9079], ["C", "2i", 0.2705, 0.1048, 0.6466], ["C", "2i", 0.2751, 0.689, 0.4275], ["C", "2i", 0.2779, 0.7441, 0.3166], ["C", "2i", 0.2745, 0.1629, 0.5368], ["C", "2i", 0.4925, 0.3025, 0.3772], ["C", "2i", 0.4984, 0.7386, 0.5017], ["C", "2i", 0.4958, 0.1514, 0.7191], ["O", "2i", 0.1035, 0.2669, 0.1004], ["O", "2i", 0.2495, 0.8496, 0.0862], ["O", "2i", 0.2882, 0.6069, 0.6561], ["O", "2i", 0.2837, 0.1481, 0.9024], ["O", "2i", 0.2936, 0.2506, 0.314], ["O", "2i", 0.3125, 0.5397, 0.8717], ["S", "2i", 0.4889, 0.0512, 0.8567]], "relaxed_in": "r²SCAN+rVV10", "starting_structure": "a measured one from the Crystallography Open Database"}, "values": {"electronic_permittivity": 2.83, "refractive_index": 1.68, "principal_refractive_indices": [1.511, 1.7, 1.825], "birefringence": 0.314, "reflectance_below_the_gap": 0.065, "electronic_polarisability_Å3_per_formula_unit": 38.8, "electronic_permittivity_tensor": [[2.81, 0.2, 0.04], [0.2, 2.42, -0.24], [0.04, -0.24, 3.27]], "born_charges_e": [{"site": "Zn", "mean": 2.75, "tensor": [[2.99, 0.02, 0.05], [0.05, 2.07, -0.18], [0.06, -0.43, 3.19]]}, {"site": "H1", "mean": 0.61, "tensor": [[0.87, -0.18, 0.05], [-0.23, 0.53, -0.02], [-0.06, 0.05, 0.43]]}, {"site": "H2", "mean": 0.16, "tensor": [[0.17, -0.03, 0.06], [-0.01, 0.16, 0.04], [0.02, 0.05, 0.15]]}, {"site": "H3", "mean": 0.13, "tensor": [[0.15, -0.05, 0.05], [-0.03, 0.18, 0.05], [0.05, 0, 0.05]]}, {"site": "H4", "mean": 0.15, "tensor": [[0.12, -0.05, -0.08], [-0.02, 0.16, -0.04], [-0.05, 0, 0.18]]}, {"site": "H5", "mean": 0.13, "tensor": [[0.15, 0.03, -0.08], [0.01, 0.18, 0.01], [-0.02, 0.04, 0.06]]}, {"site": "H6", "mean": 0.72, "tensor": [[0.53, 0.01, 0.44], [0.02, 0.36, 0.01], [0.45, -0.1, 1.27]]}, {"site": "H7", "mean": 0.7, "tensor": [[0.34, -0.3, 0.02], [-0.09, 1.34, -0.13], [-0.03, 0, 0.42]]}, {"site": "H8", "mean": 0.79, "tensor": [[0.33, 0.05, -0.28], [0, 0.52, -0.43], [-0.09, -0.27, 1.53]]}, {"site": "H9", "mean": 0.5, "tensor": [[0.45, 0.1, -0.01], [0.09, 0.49, 0.01], [0.01, 0.06, 0.56]]}, {"site": "C1", "mean": -0.22, "tensor": [[-0.09, 0.14, -0.34], [0.03, -0.14, -0.07], [0.05, 0.13, -0.44]]}, {"site": "C2", "mean": -0.02, "tensor": [[-0.05, 0.14, -0.26], [0.03, -0.06, -0.19], [0.16, 0.02, 0.06]]}, {"site": "C3", "mean": -0.22, "tensor": [[-0.14, -0.08, 0.37], [-0.01, -0.2, 0.22], [-0.03, 0.08, -0.32]]}, {"site": "C4", "mean": -0.03, "tensor": [[-0.09, -0.11, 0.27], [0.06, -0.08, 0.08], [-0.18, -0.21, 0.07]]}, {"site": "C5", "mean": 1.81, "tensor": [[1.82, 0.71, -0.03], [0.76, 1.23, -0.37], [0.09, -0.4, 2.4]]}, {"site": "C6", "mean": -0.34, "tensor": [[-0.02, -0.01, 0.05], [-0.01, -0.14, 0.23], [0.01, 0.26, -0.86]]}, {"site": "C7", "mean": -0.11, "tensor": [[-0.05, 0.07, 0.04], [0.1, -0.13, 0.01], [-0.01, 0.19, -0.13]]}, {"site": "O1", "mean": -1.26, "tensor": [[-1.25, 0.01, -0.28], [0.02, -1.05, -0.07], [-0.23, -0.18, -1.48]]}, {"site": "O2", "mean": -1.45, "tensor": [[-1.89, -0.4, -0.68], [0.15, -0.73, 0.21], [-1.06, -0.39, -1.74]]}, {"site": "O3", "mean": -1.23, "tensor": [[-1.24, -0.51, 0.56], [-0.56, -0.98, 0.54], [0.39, 0.43, -1.48]]}, {"site": "O4", "mean": -1.62, "tensor": [[-2.01, 0.64, 0.57], [0.1, -1.3, 0.2], [0.92, -0.25, -1.57]]}, {"site": "O5", "mean": -1.32, "tensor": [[-1.28, -0.27, -0.63], [-0.26, -0.85, -0.17], [-0.67, -0.04, -1.84]]}, {"site": "O6", "mean": -1.21, "tensor": [[-0.87, 0.16, 0.13], [0.08, -1.4, 0.23], [0.15, 0.04, -1.36]]}, {"site": "S", "mean": 1.96, "tensor": [[2.56, -0.08, 0.03], [-0.26, 0.87, -0.25], [0.12, 0.71, 2.45]]}]}, "ground_state": {"method": "r²SCAN+rVV10", "program": "dft", "energy_above_hull_meV_per_atom": 162, "magnetic_order": "none"}, "notes_on_the_results": {"notes": ["The remaining notes are on the crystal's structure and ground state.", "Its volume ends 5% smaller than in the measured structure from which it began. The calculation leaves out thermal and zero-point expansion."]}, "run_times": {"this_property": ["HSE06 single point (47 atoms, 12 k-points): 13 s on 16 vCPUs (AMD EPYC).", "HSE06 DFPT permittivity and Born charges with their ground state (47 atoms, 12 k-points, further k-points of its own for the field's response): 47 s on 32 vCPUs (AMD EPYC).", "Together these used 29 vCPU-minutes."]}}